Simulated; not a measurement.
{"formula": "IrSbS", "space_group": "Pbca", "property": "point defect", "of": {"defect": "N on S's site"}, "method": {"name": "HSE06 supercell at one k-point, with the atoms held where r²SCAN left them after a search in PBEsol, and corrected for its size", "program": "VASP 6.6.1, with our DFT code for the band gap and the permittivities, our DFT code for the step to the valence-band top, and pydefect 0.10.1 for the correction", "known_error": "Only two deep acceptors' levels were checked, which were 0.06 and 0.13 eV deeper than measured. Any check of this hybrid's levels against measurement, here or in the notes, used r²SCAN's step from the supercell's highest filled level to the valence-band top. None was repeated with the hybrid's own step, which is used here. That step is calculated in our DFT code, and is taken to be the same in VASP."}, "notes": ["Charges from +1 to −1 were calculated, in a supercell of 96 atoms whose images lie 12.3 Å apart. There, at one mean-value k-point, away from Γ, VASP relaxed nine defect structures with PBEsol, and then, with r²SCAN, the best at each charge that the defect held. A relaxation stops, often at its first step in the second functional, once it is predicted to gain under 4 meV more in the first or 8 meV in the second, and that gain is counted. One that runs out of steps may have up to 50 meV left. The size correction (after Kumagai and Oba) uses a static permittivity of 17.3 to 19.3 by axis.", "Only the nearest neighbours are listed, so longer bonds may be left out.", "The remaining notes are on the crystal's structure and ground state.", "The gap in r²SCAN is typically 20 to 30% too narrow, by our tests."], "caution": "Some of these results are doubtful; see the notes after them.", "structure": {"cell": {"a": 6.074, "b": 6.159, "c": 12.189}, "sites": [["Ir", "8c", 0.0102, 0.1755, 0.1202], ["Sb", "8c", 0.118, 0.061, 0.3203], ["S", "8c", 0.1226, 0.6905, 0.5675]], "relaxed_in": "r²SCAN", "starting_structure": "a guess, made by putting other elements into another crystal's structure, and relaxing or resizing it with learned potentials"}, "values": {"host_band_gap_eV": 2.08, "stable_charges": [1, 0, -1], "transition_levels": [{"charges": "+1/0", "above_valence_band_eV": null, "below_conduction_band_eV": null}, {"charges": "0/-1", "above_valence_band_eV": null, "below_conduction_band_eV": null}]}, "ground_state": {"method": "r²SCAN", "program": "our DFT code", "energy_above_hull_meV_per_atom": 0, "magnetic_order": "none"}, "notes_on_the_results": {"notes": ["VASP then ran HSE06 on three of the defect's structures and on the perfect cell, with the atoms held. Those are the states that were stable in r²SCAN or might become so, and the hybrid hasn't tested any other charge. The valence-band top is the perfect cell's highest level, moved by HSE06's own step from its k-point to the true top, and the gap of 2.1 eV is HSE06's by our DFT code. These values leave out spin–orbit coupling, which hardly changes the ground state's gap. The step from the perfect cell's highest filled level to the valence-band top is 0.06 eV, by two HSE06 runs in our DFT code on r²SCAN's structures: the perfect supercell at its one k-point, and the crystal's own cell on a k-mesh. Having only one k-point shifts that level, usually downwards through the exact exchange, and counting the step from it cancels that error.", "As the Fermi level rises through the gap, the defect's charge goes from +1 to 0, then −1.", "At a charge of −1, it has 1 Sb at 2.15 Å and 3 Ir at 2.34 to 2.44 Å, where S had 3 Ir at 2.43 to 2.46 Å and 1 Sb at 2.52 Å. At a charge of 0, with one unpaired electron and 68% of the atoms' spin on one N and two Ir, it has 1 Sb at 2.17 Å and 3 Ir at 2.26 to 2.40 Å, where S had 3 Ir at 2.43 to 2.46 Å and 1 Sb at 2.52 Å. At a charge of +1, it has 3 Ir at 2.19 to 2.34 Å and 1 Sb at 2.21 Å, where S had 3 Ir at 2.43 to 2.46 Å and 1 Sb at 2.52 Å.", "The charge 0 came out stable by no more than this method's error, so it may not be stable at all.", "Another form of this crystal is 4 meV per atom lower, so this one may be unstable to a distortion that this supercell can't hold.", "With two or more holes, this defect may have a lower structure than the search found, since the atoms around it can then bond or move in more ways than were tried. So the values that this is likeliest to change aren't given, and the others are for the structures that were found."]}, "run_times": {"this_property": ["Our DFT code, r²SCAN single point (24 atoms, 24 k-points): 16 s on 4 vCPUs (AMD EPYC).", "Our DFT code, HSE06 single point with band energies (24 atoms, 75 k-points, bands at 6 k-points): 7.0 min on 32 vCPUs (AMD EPYC).", "Our DFT code, r²SCAN single point with band energies (24 atoms, 75 k-points, bands at 4 k-points): 9 s on 16 vCPUs (AMD EPYC).", "Our DFT code, r²SCAN DFPT Γ-point phonons, permittivity and Born charges with their ground state (24 atoms, 48 k-points, further k-points of its own for the field's response): 2.7 min on 16 vCPUs (AMD EPYC).", "pydefect, finite-size charge corrections, 10 runs: 2 to 3 s each on 4 vCPUs, summing to 21 s.", "Our DFT code, HSE06 single point of the perfect supercell for the step to the valence-band top (96 atoms, 1 k-point): 3.5 min on 16 vCPUs (Intel Xeon).", "Our DFT code, HSE06 single point with band edges for the step to the valence-band top (24 atoms, 32 k-points): 59 s on 16 vCPUs (Intel Xeon).", "Its runs, timed or not, include those on the perfect crystal, and the semilocal search for the defect's structures."]}}